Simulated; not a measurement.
{"formula": "SrCaAl2Si2N6", "space_group": "P1", "property": "band gap under pressure", "method": {"name": "r²SCAN, from cells of slightly less and more volume with the shape and atoms relaxed, at 0 K", "program": "dft", "known_error": "In our tests of r²SCAN on nine mostly stiff crystals without moments, the gap's dE/d ln V was on average 1.0 eV from the measured one and its dE/dP 7 meV per GPa, though a soft crystal's error per GPa can be many times that."}, "notes": ["The remaining notes are on the crystal's structure and ground state.", "The gap in r²SCAN is typically 20 to 30% too narrow, by our tests."], "caution": "Some of these results are doubtful; see the notes after them.", "values": {"gap_slope_with_pressure_meV_per_GPa": 2.0, "gap_slope_with_log_volume_eV": -0.35, "least_direct_gap_slope_with_log_volume_eV": -0.35, "hydrostatic_bulk_modulus_GPa": 175}, "structure": {"cell": {"a": 5.109, "b": 5.681, "c": 5.717, "alpha": 119.87, "beta": 90.1, "gamma": 90.16}, "sites": [["Sr", "1a", 0, 0, 0], ["Ca", "1a", 0.4976, 0.6258, 0.6131], ["Al", "1a", 0.0228, 0.3047, 0.6474], ["Al", "1a", 0.525, 0.3474, 0.9887], ["Si", "1a", 0.0177, 0.6563, 0.2974], ["Si", "1a", 0.5205, 0.994, 0.3427], ["N", "1a", 0.3559, 0.683, 0.2365], ["N", "1a", 0.3806, 0.23, 0.6487], ["N", "1a", 0.4995, 0.084, 0.0949], ["N", "1a", 0.8534, 0.9676, 0.419], ["N", "1a", 0.8781, 0.4379, 0.9872], ["N", "1a", 0.991, 0.5526, 0.5306]], "relaxed_in": "r²SCAN", "starting_structure": "a calculated one from the Materials Project"}, "ground_state": {"method": "r²SCAN", "program": "dft", "energy_above_hull_meV_per_atom": 12, "band_gap_eV": 3.77, "magnetic_order": "none"}, "notes_on_the_results": {"notes": ["With 2% less and more volume (steps of 0.02 in ln V), and the shape and atoms relaxed, the pressure changes by +3.66 and −3.35 GPa, which is a bulk modulus of 175 GPa. Each 1% of volume changes a by 0.30%, b by 0.34% and c by 0.35%, and the angles too.", "The r²SCAN gap changes by +8 meV when squeezed and by −7 meV when stretched, so dE/d ln V is −0.35 eV and dE/dP is 2.0 meV per GPa.", "The gap stays direct, so the least direct gap has nearly the same slope.", "A slope of under 1 eV in the volume is within the method's error, so even its sign is unsure."]}, "run_times": {"this_property": ["r²SCAN relaxation in a fixed cell, 9 runs (12 atoms, 336 k-points): from 22 s (3 steps) to 36 s (5 steps) on 16 vCPUs (AMD EPYC), summing to 4.2 min.", "r²SCAN single point with band energies, 3 runs (12 atoms, 64 k-points, bands at 130 k-points): 10 to 12 s each on 16 vCPUs (AMD EPYC), summing to 32 s.", "Together these used 77 vCPU-minutes."]}}